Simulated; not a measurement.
{"formula": "SrCu(SeO4)2", "space_group": "P-1", "property": "effective masses", "method": {"name": "r²SCAN without spin–orbit coupling or phonons, as the bare bands' conductivity masses, averaged over each edge's carriers at 300 K", "program": "The DFT code and BoltzTraP2 26.3.1"}, "notes": ["A carrier's mass is the harmonic mean over directions.", "The distance to the next band is the least at one k-point, among the states within 0.1 eV of the edge.", "The moments are held in their order, which a real crystal may have lost at 300 K. Another order, even of nearly the same energy, can halve or double a heavy mass.", "Values are capped at 50 mₑ. A heavier mass is only rough, and the interpolation's noise can make it far too light.", "The remaining notes are on the crystal's structure and ground state.", "r²SCAN can choose the wrong magnetic order, or give one to a crystal that really has none."], "caution": "Some of these results are doubtful; see the notes after them.", "structure": {"cell": {"a": 4.877, "b": 4.908, "c": 7.768, "alpha": 75.76, "beta": 71.83, "gamma": 61.83}, "sites": [["Sr", "1a", 0, 0, 0], ["Cu", "1h", 0.5, 0.5, 0.5], ["Se", "2i", 0.2239, 0.2593, 0.2661], ["O", "2i", 0.121, 0.4463, 0.6602], ["O", "2i", 0.2011, 0.9265, 0.3131], ["O", "2i", 0.3082, 0.3331, 0.0416], ["O", "2i", 0.4719, 0.7583, 0.6706]], "relaxed_in": "r²SCAN", "starting_structure": "a calculated one from the Alexandria database"}, "values": {"electron_mass_mₑ": 44, "electron_masses_by_direction_mₑ": {"at 10° from a": 17, "at 13° from the normal to the ab plane": "over 50", "normal to the ac plane": "over 50"}, "electron_density_of_states_mass_mₑ": 22, "effective_density_of_conduction_states_at_300_K_per_cm3": 2.6e+21, "distance_to_the_next_conduction_band_of_its_spin_eV": 1.64, "hole_mass_mₑ": 22, "hole_masses_by_direction_mₑ": {"at 16° from b": 12, "at 18° from a": 22, "at 12° from the normal to the ab plane": "over 50"}, "hole_density_of_states_mass_mₑ": 13, "effective_density_of_valence_states_at_300_K_per_cm3": 1.1e+21, "distance_to_the_next_valence_band_of_its_spin_eV": 0.54}, "ground_state": {"method": "r²SCAN", "program": "dft", "energy_above_hull_meV_per_atom": 65, "magnetic_order": "antiferromagnetic", "kind_of_order_is_decided_in_this_method": false}, "notes_on_the_results": {"notes": ["Electrons: 16.8 mₑ at 10° from a, 130 at 13° from the normal to the ab plane and 580 normal to the ac plane, with a harmonic mean of 43.5. Their density-of-states mass, with all bands and valleys, is 21.9 mₑ. At the edge's own wavevector, the next band of its spin lies 2.48 eV higher. Among the states within 0.1 eV of the edge, that vertical distance falls to about 1.64 eV.", "Holes: 12.5 mₑ at 16° from b, 21.9 at 18° from a and 85 at 12° from the normal to the ab plane, with a harmonic mean of 21.8. Their density-of-states mass, with all bands and valleys, is 12.7 mₑ. At the edge's own wavevector, the next band of its spin lies 0.58 eV lower. Among the states within 0.1 eV of the edge, that vertical distance falls to about 0.54 eV.", "The gap of these bands, 1.34 eV, is well under HSE06's, 4.19, but HSE06 can overstate the gaps of such compounds, so either may be the nearer.", "The magnetic cell is twice as large as the crystal's primitive cell. That folds the bands, so the next band can be the same one, brought from another wavevector.", "The remaining notes are on the crystal's structure and ground state.", "The crystal's relaxation began in space group R-3 with 12 atoms in the primitive cell, and didn't keep that symmetry.", "The magnetic order is undecided, since the lowest states are too close to rank with confidence.", "Without a U, the gap in r²SCAN of a compound with moments on an open d shell can be several times too narrow."], "on_the_method": {"known_error": "We have no test on magnets or on bands as narrow as its electrons' and holes', whose masses depend strongly on the functional, and whose real carriers often hop as small polarons."}}, "run_times": {"this_property": ["r²SCAN single point with band energies, 5 runs (24 atoms, 140 k-points, spin-polarised): from 28 s (bands at 1 k-point) to 66 s (bands at 320 k-points) on 16 vCPUs (AMD EPYC), summing to 4.0 min.", "BoltzTraP2, band interpolation and Boltzmann transport (24 atoms, 4 bands, 149 irreducible k-points): 3 s on 4 vCPUs (AMD EPYC).", "Together these used 65 vCPU-minutes."]}}